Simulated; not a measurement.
{"material": "amorphous SiO₂/largely crystalline HfO₂ with an oxide layer of 50% Ga and 50% In", "family": "dipole layers between amorphous silica and largely crystalline hafnia", "design": {"dopant": "Ga", "codopant": "In", "share": 50}, "added_cations_1e14_per_cm2": {"Ga": 3.63, "In": 3.63}, "method": "Learned potentials made this structure. NEP89 quenched the two films, and PET-MAD relaxed them, and then, with every mass set to 25 u, melted the middle of the stack at 5000 K, held it at 3200 K for 4.5 ps, cooled it to 1400 K in 9 ps and then to 100 K, and relaxed it. r²SCAN at 500 eV (PAW, Γ point, dipole correction) then relaxed it for up to 12 steps, towards 0.12 eV/Å. Atoms tagged 0 stayed where the potentials put them, and those tagged 2 moved as one body. The undoped stacks' and crystalline oxides' values were calculated beforehand in the DFT code, with the same PAW files. A threshold shift is the vacuum step of a blank, which is the same stack with a layer of HfO₂, less this stack's.", "check_against_measurements": "This method missed its check: for six elements, differences between mean shifts were 0.32 V off, where 0.25 was allowed and predicting no change gives 0.44. That supports a large change's direction, and not its size. The other quantities are unchecked. No measured shift was compared for Ga. No measured shift was compared for In.", "limits": "There is no silicon channel, gate metal or fixed charge, and the layer was put at the interface by hand. The potentials have no explicit long-range electrostatics. PET-MAD's energies favour large dipoles more than r²SCAN's do, so it probably exaggerates differences between layers. The slab's free faces can set its gap. The melt's height is fixed by an assumed volume for each oxide, which the added thickness mostly repeats.", "note": "This is one small glass. Its step scatters from glass to glass by 0.6 to 1.2 V, depending on the layer, so only the mean of many is a prediction. A state's shares are as the DFT code divides it among the atoms, and another division would give other shares.", "zero_of_the_shifts": "The blank only adds HfO₂ to HfO₂, which should shift nothing, yet its vacuum step lies 0.26 ± 0.05 V from that of the stack with no layer, for an unknown cause. So the zero of these shifts is unsure by about that much, and those from the blank were mostly more negative than the measured ones. This layer's mean shift is negative from the blank and positive from the stack with no layer, so the calculation doesn't show which way it moves a threshold.", "threshold_shift_of_all_cells_V": {"mean": -0.091, "standard_error": 0.069, "cells": 128, "mean_from_the_stack_with_no_layer": 0.173}, "r2SCAN": {"vacuum_step_hafnia_less_silica_eV": -2.253, "slab_gap_eV": 3.021, "highest_filled_state_shares": {"Si": 0.02, "O": 0.96, "Hf": 0.0, "Ga": 0.01, "In": 0.01}, "lowest_empty_state_shares": {"Si": 0.02, "O": 0.53, "Hf": 0.06, "Ga": 0.04, "In": 0.35}, "threshold_shift_V": 0.34, "largest_force_left_eV_per_angstrom": 0.512, "dopants": {"Ga": {"effective_coordination_number": 3.79, "oxygen_bond_angstrom": 1.834, "share_of_its_oxygens_on_Si": 0.71, "share_of_its_oxygens_on_Hf": 0.21}, "In": {"effective_coordination_number": 4.84, "oxygen_bond_angstrom": 2.122, "share_of_its_oxygens_on_Si": 0.41, "share_of_its_oxygens_on_Hf": 0.59}}, "Si_O_Si_bridges": 39, "oxygens_on_one_Si": 18, "O_O_bonds": 0}, "structure_from_the_learned_potentials": {"cell_angstrom": [10.5, 10.5, 29.0], "elements": "Si Si O O O O Si Si O Si Si Si O O Si O O O O O Si Si Si O Si Si O O Si Si O Si O O O O O Si Si O O O O O O O O O O O Si O Si O O O Si O O O Si O O O O O O O O Si Si O O O O O O O O Hf Hf O Hf Hf O O Hf O O Hf Hf O O O Hf O O O O O O O Hf O O Hf Hf Hf Hf O O Hf Hf O O O Hf Hf O O O O O O Hf O O Hf Hf O O O O Hf O O Hf O O O Hf O Hf O O Ga O In O O O O Ga O O In O O In In O O Ga Ga", "tags": "01010001011101111101010101100000111011110001101110110101101000011001101012222211222222211221121212121111111222211221222111212212121221111122111111111111111111111111", "positions_angstrom": [[0.085, 1.847, 6.435], [1.343, 8.494, 9.524], [5.733, 1.923, 9.098], [9.912, 2.43, 12.461], [9.48, 2.924, 5.804], [9.494, 8.159, 6.375], [8.336, 3.964, 6.431], [2.919, 10.085, 11.521], [6.788, 7.422, 6.146], [3.124, 2.799, 11.5], [6.965, 1.888, 10.221], [5.324, 8.22, 11.298], [6.843, 3.628, 5.856], [1.66, 3.396, 11.515], [0.631, 5.927, 13.332], [1.739, 9.586, 12.599], [4.989, 5.536, 14.696], [0.608, 3.786, 17.297], [8.656, 5.58, 6.327], [6.918, 0.861, 11.507], [0.212, 9.227, 6.726], [0.07, 3.593, 11.589], [4.4, 2.756, 8.703], [7.982, 1.205, 14.008], [8.275, 7.118, 6.807], [7.728, 0.097, 12.746], [2.298, 9.692, 10.108], [4.267, 8.167, 5.364], [3.259, 9.254, 6.114], [3.869, 7.798, 8.483], [1.657, 8.867, 6.003], [5.261, 3.991, 6.118], [6.671, 5.065, 12.676], [6.904, 8.269, 10.745], [0.464, 7.792, 17.591], [4.216, 2.88, 5.492], [7.108, 6.956, 14.516], [7.092, 4.966, 11.125], [5.98, 6.206, 13.629], [3.74, 3.248, 10.074], [1.594, 2.156, 5.886], [10.28, 0.24, 6.239], [2.362, 7.375, 8.91], [4.638, 7.916, 9.864], [8.384, 5.986, 10.817], [8.092, 7.309, 8.428], [8.357, 1.546, 9.46], [3.082, 1.181, 11.683], [6.223, 5.803, 9.975], [3.715, 9.208, 7.685], [7.438, 6.958, 9.881], [10.329, 5.023, 12.273], [5.203, 6.975, 6.043], [2.944, 9.636, 19.997], [8.313, 3.641, 8.012], [0.553, 0.891, 14.821], [10.282, 4.392, 15.953], [0.012, 2.103, 8.037], [0.347, 7.95, 10.641], [4.516, 6.73, 7.483], [3.172, 1.799, 6.163], [5.078, 5.465, 5.418], [3.427, 1.845, 7.774], [3.199, 0.524, 15.019], [9.975, 3.593, 10.09], [3.462, 0.288, 5.607], [4.916, 3.97, 7.73], [4.407, 9.498, 11.79], [7.117, 3.397, 10.8], [9.313, 2.744, 8.905], [1.86, 7.751, 16.649], [0.502, 9.185, 8.345], [8.241, 0.988, 17.9], [4.369, 4.352, 21.823], [1.892, 2.596, 23.581], [4.701, 6.102, 23.635], [9.951, 2.594, 23.635], [1.892, 6.099, 23.582], [5.716, 4.529, 17.724], [9.459, 6.207, 18.255], [3.258, 9.598, 22.108], [7.141, 9.6, 23.579], [5.846, 7.848, 23.209], [0.594, 4.344, 23.21], [4.368, 0.85, 21.824], [1.841, 7.849, 21.622], [0.594, 7.845, 23.209], [8.422, 9.592, 16.105], [9.546, 5.745, 16.333], [0.597, 0.845, 23.211], [8.509, 9.597, 22.108], [0.466, 2.641, 19.662], [5.717, 6.027, 19.778], [9.621, 0.846, 21.823], [4.684, 2.737, 17.598], [7.091, 7.845, 21.622], [3.107, 1.065, 17.869], [1.892, 9.597, 23.581], [0.41, 9.568, 19.515], [7.143, 6.1, 23.582], [8.308, 7.862, 18.126], [2.797, 8.529, 17.778], [6.92, 4.356, 19.501], [5.73, 2.687, 19.49], [2.906, 2.524, 20.077], [1.67, 8.003, 19.534], [1.773, 4.243, 19.514], [3.257, 6.101, 22.108], [5.844, 0.848, 23.21], [4.7, 9.598, 23.635], [7.139, 2.597, 23.58], [4.633, 9.621, 17.778], [9.372, 9.664, 18.05], [9.952, 6.095, 23.633], [1.841, 4.348, 21.625], [3.21, 3.209, 15.768], [8.508, 2.595, 22.109], [8.508, 6.096, 22.108], [4.698, 2.601, 23.636], [8.256, 9.731, 19.84], [3.255, 4.169, 18.2], [8.222, 6.131, 19.981], [9.619, 4.344, 21.824], [8.26, 2.514, 19.972], [3.258, 2.6, 22.108], [7.091, 0.847, 21.624], [0.344, 0.885, 17.757], [5.843, 4.349, 23.211], [9.552, 2.561, 18.281], [7.088, 4.349, 21.625], [8.529, 4.321, 18.219], [1.841, 0.85, 21.623], [9.619, 7.847, 21.821], [6.787, 7.801, 19.519], [9.426, 3.026, 15.65], [3.036, 6.237, 19.828], [6.847, 0.9, 19.529], [5.726, 9.598, 19.542], [4.37, 7.85, 21.821], [9.951, 9.595, 23.635], [1.783, 0.853, 19.494], [0.558, 5.986, 19.444], [4.335, 5.951, 18.222], [5.663, 0.9, 17.837], [5.74, 2.331, 15.782], [7.106, 8.628, 15.077], [5.722, 9.518, 16.09], [3.044, 5.122, 14.751], [10.345, 7.323, 13.492], [1.672, 8.545, 15.315], [2.674, 6.334, 16.589], [9.169, 9.964, 12.375], [10.376, 8.623, 12.231], [3.976, 3.328, 12.774], [5.356, 7.695, 17.95], [4.347, 2.085, 14.301], [2.213, 6.076, 13.163], [5.23, 7.188, 12.533], [1.778, 1.736, 16.309], [7.069, 0.756, 15.954], [6.74, 9.591, 13.515], [0.726, 4.807, 14.689], [9.671, 1.916, 14.142], [1.797, 10.058, 14.354]]}, "structure_after_r2SCAN": {"cell_angstrom": [10.5, 10.5, 29.0], "elements": "Si Si O O O O Si Si O Si Si Si O O Si O O O O O Si Si Si O Si Si O O Si Si O Si O O O O O Si Si O O O O O O O O O O O Si O Si O O O Si O O O Si O O O O O O O O Si Si O O O O O O O O Hf Hf O Hf Hf O O Hf O O Hf Hf O O O Hf O O O O O O O Hf O O Hf Hf Hf Hf O O Hf Hf O O O Hf Hf O O O O O O Hf O O Hf Hf O O O O Hf O O Hf O O O Hf O Hf O O Ga O In O O O O Ga O O In O O In In O O Ga Ga", "tags": "01010001011101111101010101100000111011110001101110110101101000011001101012222211222222211221121212121111111222211221222111212212121221111122111111111111111111111111", "positions_angstrom": [[0.085, 1.847, 6.435], [1.408, 8.561, 9.502], [5.733, 1.923, 9.098], [9.555, 3.339, 12.524], [9.48, 2.924, 5.804], [9.494, 8.159, 6.375], [8.336, 3.964, 6.431], [3.044, 10.176, 11.43], [6.788, 7.422, 6.146], [3.02, 2.814, 11.388], [6.945, 1.952, 10.218], [5.386, 8.232, 11.26], [6.843, 3.628, 5.856], [1.419, 2.857, 11.431], [0.772, 6.268, 13.064], [1.766, 9.877, 12.468], [5.026, 5.597, 14.653], [0.691, 4.195, 17.005], [8.656, 5.58, 6.327], [6.867, 0.919, 11.477], [0.212, 9.227, 6.726], [0.117, 3.842, 11.429], [4.4, 2.756, 8.703], [7.984, 1.466, 13.859], [8.275, 7.118, 6.807], [7.795, 0.27, 12.668], [2.409, 9.765, 10.025], [4.267, 8.167, 5.364], [3.259, 9.254, 6.114], [3.869, 7.798, 8.483], [1.657, 8.867, 6.003], [5.261, 3.991, 6.118], [6.812, 5.154, 12.771], [6.967, 8.298, 10.719], [0.415, 8.293, 17.397], [4.216, 2.88, 5.492], [7.071, 7.144, 14.644], [7.149, 5.002, 11.194], [6.073, 6.318, 13.667], [3.625, 3.323, 9.988], [1.594, 2.156, 5.886], [10.28, 0.24, 6.239], [2.362, 7.375, 8.91], [4.673, 7.907, 9.85], [8.459, 5.985, 10.844], [8.092, 7.309, 8.428], [8.368, 1.591, 9.529], [3.425, 1.246, 11.612], [6.268, 5.839, 10.062], [3.715, 9.208, 7.685], [7.5, 6.962, 9.9], [11.087, 5.364, 11.728], [5.203, 6.975, 6.043], [2.987, 10.102, 19.726], [8.313, 3.641, 8.012], [0.59, 1.451, 14.513], [10.317, 4.793, 15.687], [0.012, 2.103, 8.037], [0.428, 8.098, 10.661], [4.516, 6.73, 7.483], [3.172, 1.799, 6.163], [5.078, 5.465, 5.418], [3.427, 1.845, 7.774], [3.211, 0.968, 14.846], [9.968, 3.731, 9.974], [3.462, 0.288, 5.607], [4.916, 3.97, 7.73], [4.462, 9.487, 11.774], [7.043, 3.442, 10.846], [9.313, 2.744, 8.905], [1.782, 8.259, 16.402], [0.502, 9.185, 8.345], [8.23, 1.431, 17.642], [4.375, 4.834, 21.562], [1.898, 3.079, 23.319], [4.707, 6.584, 23.373], [9.957, 3.077, 23.374], [1.898, 6.581, 23.32], [5.747, 4.982, 17.499], [9.47, 6.675, 17.993], [3.264, 10.081, 21.846], [7.147, 10.082, 23.318], [5.852, 8.33, 22.948], [0.601, 4.826, 22.949], [4.375, 1.332, 21.562], [1.847, 8.332, 21.361], [0.6, 8.327, 22.948], [8.466, 9.949, 15.938], [9.71, 6.202, 16.083], [0.603, 1.327, 22.949], [8.515, 10.08, 21.846], [0.468, 3.104, 19.355], [5.732, 6.475, 19.548], [9.627, 1.328, 21.561], [4.698, 3.201, 17.363], [7.097, 8.327, 21.361], [3.1, 1.519, 17.654], [1.898, 10.079, 23.319], [0.435, 10.042, 19.317], [7.149, 6.582, 23.321], [8.275, 8.298, 17.891], [2.732, 9.066, 17.493], [6.952, 4.813, 19.239], [5.75, 3.151, 19.258], [2.907, 2.997, 19.819], [1.685, 8.477, 19.276], [1.768, 4.696, 19.248], [3.264, 6.583, 21.847], [5.85, 1.33, 22.949], [4.706, 10.08, 23.373], [7.145, 3.079, 23.318], [4.584, 10.103, 17.606], [9.391, 10.098, 17.816], [9.958, 6.578, 23.371], [1.847, 4.83, 21.363], [3.25, 3.622, 15.628], [8.514, 3.077, 21.847], [8.514, 6.578, 21.846], [4.704, 3.084, 23.374], [8.274, 10.191, 19.6], [3.277, 4.653, 17.972], [8.236, 6.588, 19.734], [9.625, 4.826, 21.562], [8.279, 2.989, 19.697], [3.264, 3.082, 21.846], [7.097, 1.329, 21.362], [0.335, 1.307, 17.498], [5.849, 4.831, 22.95], [9.541, 3.009, 17.962], [7.095, 4.832, 21.363], [8.564, 4.799, 17.948], [1.847, 1.332, 21.362], [9.626, 8.329, 21.559], [6.779, 8.265, 19.28], [9.373, 3.433, 15.567], [3.05, 6.732, 19.59], [6.856, 1.366, 19.282], [5.746, 10.07, 19.322], [4.376, 8.332, 21.56], [9.957, 10.078, 23.373], [1.769, 1.319, 19.241], [0.567, 6.438, 19.17], [4.363, 6.403, 18.016], [5.638, 1.356, 17.624], [5.79, 2.733, 15.578], [7.138, 8.87, 15.051], [5.743, 9.907, 15.938], [3.034, 5.532, 14.662], [10.23, 7.476, 13.271], [1.465, 9.082, 15.113], [2.6, 6.842, 16.38], [9.297, 10.314, 12.276], [10.434, 8.911, 12.166], [3.673, 3.645, 12.625], [5.298, 8.172, 17.766], [4.386, 2.549, 14.132], [2.303, 6.723, 13.222], [5.333, 7.239, 12.53], [1.774, 2.196, 16.086], [7.055, 1.098, 15.761], [6.911, 9.681, 13.418], [0.712, 5.05, 14.345], [9.583, 2.369, 13.991], [1.802, 10.56, 14.144]]}, "run_times": ["melt and quench of 2 cells with the learned potential PET-MAD, 64 runs (164 atoms): 2,065 to 4,685 s each on 4 vCPUs (AMD EPYC, Intel Xeon).", "r²SCAN relaxation, 128 runs (164 atoms): 97 to 764 s each on 16 vCPUs (AMD EPYC, Intel Xeon).", "HSE06 single point, 4 runs (164 atoms): 404 to 773 s each on 16 vCPUs (AMD EPYC, Intel Xeon)."]}